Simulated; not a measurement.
{"subject": "A step of wet etching: the Si–O bond of SiF₃–OSiH₃, attacked in water by H₃PO₄, with 3 further water molecules", "context": "The cluster is a free molecule that stands for one site of SiO₂, with no lattice to hold it. The etchant is met in hot phosphoric acid. Clusters and etchants are crossed systematically, so this needn't be a workable etch, and one step's rate isn't a film's etch rate.", "cluster_smiles": "F[Si:1](F)(F)[O:2][SiH3]", "etchant_smiles": "[OH:3]P(O)(O)=O", "numbered_atoms": "1 is the centre, 2 leaves it, and 3 or an atom like it attacks. Protons on N, O, S and halogens are free to move, so the names are of the starting forms.", "total_charge": 0, "method": {"search": "A learned potential (OrbMol-v2), with a correction for the solvent that we fitted to DFT, searched at random for the complexes, intermediates and saddles, with protons passing directly or by way of the other molecules. It kept only paths on which the named etchant breaks the named bond, though a water may bind the centre too, and which leave the cluster's other bonds whole. So an attack by another of the molecules, on another bond or on a capping group may be faster. Most of that search ran on a quicker network that we taught to copy the potential, which then refined the lowest. All structures are closed shells, so no path by way of radicals, or of the solid's own electrons and holes, was searched.", "structures_and_vibrations": "B3LYP-D4 in PySCF, in a C-PCM continuum of water with SMD's radii (but at least 2 Å for metals), then converged the lowest candidates, followed each saddle downhill to both its ends by relaxations in short steps, and gave the vibrations, by differences of its forces. Its basis is def2-SVP on H to F, and def2-TZVP on heavier atoms without the main groups' f functions, with diffuse functions on N, chalcogens and halogens. Every structure, vibration and energy here is from DFT or beyond. ", "energies": "Final energies are single points by PySCF, in the def2-TZVPD basis with density fitting, in SMD's continuum of water at 25 °C, with SMD18's radii for Br and I and at least 2 Å for each metal. Elements past Kr have def2's scalar-relativistic core potentials, and there is no other relativity, no spin–orbit coupling and no counterpoise correction. The second continuum is C-PCM, with 1.2 times the van der Waals radii (1.32 Å for H, and at least 2.4 Å for metals) and no surface tensions. The values in a vacuum are on the same structures. There most ions with two or more negative charges don't bind their last electrons, which only the basis holds in. CCSD(T) is a composite estimate of its basis limit in a vacuum, with ωB97M-V's solvation energy added: Hartree–Fock in quadruple zeta, MP2's correlation extrapolated from triple and quadruple zeta (both by PySCF), and Psi4's DLPNO-CCSD(T) less its local MP2 in triple zeta, with its normal cut-offs, but for a tight one on pairs and looser ones on triples. The bases are jun-cc-pV(n+d)Z for H, B to F and Al to Cl, cc-pwCVnZ for the d block, and aug-cc-pwCVnZ less its highest diffuse shell for the heavier p block, with core potentials from Cu on. The d block's outer cores and the heavier p block's d shells are correlated, and other cores are frozen. On 14 small reactions of ours, the local approximation was 0.014 eV (0.6% of their mean size) from canonical CCSD(T) on average, and at most 0.04 eV (3%), and bound every complex a little too weakly.", "charges_and_bond_orders": "Charges, Wiberg's bond orders (both in intrinsic atomic orbitals) and frontier levels are ωB97M-V's in SMD. Atoms are numbered by their lines in that point's own structure, and angles are in degrees.", "free_energies": "A free energy adds to each method's energy the zero-point and thermal terms of a rigid rotor and harmonic oscillator, with Grimme's free-rotor entropy for soft modes, at 1 mol/L. Each state is the lowest arrangement that was found for it, with no symmetry number or entropy of conformers, so values are for one bond. Changes of conformer and of hydrogen bonds, the moves of protons away from an intermediate's centre or within the reactants' and products' complexes, and a metal's uptake of water are all taken to be fast.", "barriers_and_rates": "The barrier is the largest rise in free energy along the path, from the separate reactants, their complex, or any intermediate that is reached before that rise's top. B3LYP-D4, with estimated thermal terms, judges which minima off the path are so reached. But where such a minimum seemed deep enough to raise the barrier, and its way in lay within about 30 kJ/mol of that top, ωB97M-V at 25 °C settles it for all methods. Every method's barrier is along the path that is lowest by ωB97M-V, which needn't be its own lowest. Rates are Eyring's, with no tunnelling or recrossing. The continuum is that of pure water at 25 °C at every temperature, which is a rough stand-in for a hot or concentrated bath, and its own entropy is counted in the energy. Bringing molecules together costs a gas's entropy here, so a barrier from the separate reactants probably grows too fast with temperature, by roughly 15 kJ/mol in 100 K, and these rates give no reliable activation energy."}, "known_errors": "These calculations missed their check against measurements, in every method. On 31 measured rates of molecules in water, ωB97M-V's barriers are 13 kJ/mol (17%) off on average, which is over a hundredfold in rate. It orders 49 of 53 clearly different pairs of molecules' rates rightly, but its differences are about as far off as the measured ones are large. Against 19 etch rates of Si, Ge and their compounds, each taken as one site's barrier, it's 27 kJ/mol (30%) off, and orders only 16 of 21 clear pairs rightly, so it doesn't predict selectivities. Its 22 activation energies are 30 kJ/mol (51%) too low on average. No molecule tested an oxidation, fluoride's attack on Si, or any bond of Si or Ge but Si–O, and nothing tested HfO₂, ZrO₂, a low-k film or any III–V compound but AlN. For Si–O bonds, ωB97M-V's barriers are 13 kJ/mol (19%) too high on average for four methylsiloxanes with H₃O⁺ and OH⁻, but 30 (30%) too low against six etch rates of silica. In our own tests, three new searches in place of the one, with an earlier and less thorough way of following them up, moved 102 barriers by 4 kJ/mol (6%) on average, 13 of them by over 10, and by at most 26. Converging and vibrating the structures again in a triple-zeta basis on every atom moved 21 smaller cases' barriers by 1.2 kJ/mol (1.4%) on average, and by at most 4. The forces leave out the grid's response. Adding it, on a finer grid, moved 34 structures' free energies by 0.3 kJ/mol on average (0.4% of a typical barrier), and by at most 3.", "separate_reactants": {"about": "The zero of every level is the cluster alone at 1 mol/L, and the etchant together with its waters at 1 mol/L, each in the continuum.", "cluster": {"centre": "Si2", "centre's_charge": 2.16, "centre's_neighbours": [{"atoms": "Si2–O5", "group": "O(Si), which leaves", "length_ang": 1.569, "bond_order": 0.81, "charge": -1.02, "hydrogen_bonds_accepted": 0}, {"atoms": "Si2–F1", "group": "F", "length_ang": 1.585, "bond_order": 0.66, "charge": -0.57, "hydrogen_bonds_accepted": 0, "angle_from_the_leaving_atom": 112}, {"atoms": "Si2–F3", "group": "F", "length_ang": 1.586, "bond_order": 0.66, "charge": -0.57, "hydrogen_bonds_accepted": 0, "angle_from_the_leaving_atom": 112}, {"atoms": "Si2–F4", "group": "F", "length_ang": 1.586, "bond_order": 0.66, "charge": -0.57, "hydrogen_bonds_accepted": 0, "angle_from_the_leaving_atom": 112}], "highest_filled_eV": -11.712, "lowest_empty_eV": 0.612}, "etchant_with_its_waters": {"molecules": "H₃PO₄ + 3 H₂O", "highest_filled_eV": -11.023, "imaginary_modes_counted_as_real_per_cm": ["14i"]}}, "mechanism": "associative: the centre takes a new group, and the bond breaks afterwards", "lowest_path_found": [{"point": "the reactants' complex", "molecules": "Si₂H₃OF₃ + H₃PO₄ + 3 H₂O", "free_energy_at_25_C_kJ_per_mol": {"ωB97M-V": 25.5, "PBE0-D3(BJ)": 27.6, "r²SCAN-D4": 21.7, "LC-ωPBE-D3(BJ)": 29.3, "CCSD(T)": 34.7, "ωB97M-V in C-PCM": 24.6}, "energy_without_thermal_terms_by_ωB97M-V_kJ_per_mol": -38.0, "centre": "Si2", "centre's_charge": 2.11, "centre's_neighbours": [{"atoms": "Si2–O5", "group": "O(Si), which leaves", "length_ang": 1.585, "bond_order": 0.79, "charge": -1.01, "hydrogen_bonds_accepted": 0}, {"atoms": "Si2–F1", "group": "F", "length_ang": 1.587, "bond_order": 0.65, "charge": -0.57, "hydrogen_bonds_accepted": 0, "angle_from_the_leaving_atom": 117}, {"atoms": "Si2–F3", "group": "F", "length_ang": 1.588, "bond_order": 0.65, "charge": -0.57, "hydrogen_bonds_accepted": 0, "angle_from_the_leaving_atom": 117}, {"atoms": "Si2–F4", "group": "F", "length_ang": 1.602, "bond_order": 0.63, "charge": -0.58, "hydrogen_bonds_accepted": 0, "angle_from_the_leaving_atom": 106}]}, {"point": "saddle 1", "what": "Between the two ends of its descents, Si2–O11 forms.", "unstable_mode_per_cm": "149i", "that_mode_mostly_changes": ["Si2–O11"], "free_energy_at_25_C_kJ_per_mol": {"ωB97M-V": 23.4, "PBE0-D3(BJ)": 25.8, "r²SCAN-D4": 19.9, "LC-ωPBE-D3(BJ)": 26.1, "CCSD(T)": 36.3, "ωB97M-V in C-PCM": 22.9}, "energy_without_thermal_terms_by_ωB97M-V_kJ_per_mol": -39.5, "note": "By ωB97M-V, with the thermal terms, it lies under a neighbouring minimum, and so is no barrier from that side.", "centre": "Si2", "centre's_charge": 2.07, "centre's_neighbours": [{"atoms": "Si2–O5", "group": "O(Si), which leaves", "length_ang": 1.601, "bond_order": 0.77, "charge": -1.02, "hydrogen_bonds_accepted": 0}, {"atoms": "Si2–F1", "group": "F", "length_ang": 1.597, "bond_order": 0.64, "charge": -0.57, "hydrogen_bonds_accepted": 0, "angle_from_the_leaving_atom": 119}, {"atoms": "Si2–F3", "group": "F", "length_ang": 1.602, "bond_order": 0.63, "charge": -0.57, "hydrogen_bonds_accepted": 0, "angle_from_the_leaving_atom": 120}, {"atoms": "Si2–F4", "group": "F", "length_ang": 1.622, "bond_order": 0.6, "charge": -0.6, "hydrogen_bonds_accepted": 0, "angle_from_the_leaving_atom": 101}, {"atoms": "Si2–O11", "group": "O(P)", "length_ang": 2.266, "bond_order": 0.22, "charge": -0.98, "hydrogen_bonds_accepted": 1, "angle_from_the_leaving_atom": 82}]}, {"point": "intermediate 1", "what": "an adduct", "molecules": "Si₂H₆PO₅F₃ + 3 H₂O", "free_energy_at_25_C_kJ_per_mol": {"ωB97M-V": 10.6, "PBE0-D3(BJ)": 8.7, "r²SCAN-D4": 4.2, "LC-ωPBE-D3(BJ)": 7.9, "CCSD(T)": 25.6, "ωB97M-V in C-PCM": 13.0}, "energy_without_thermal_terms_by_ωB97M-V_kJ_per_mol": -52.8, "centre": "Si2", "centre's_charge": 2.03, "centre's_neighbours": [{"atoms": "Si2–O5", "group": "O(Si), which leaves", "length_ang": 1.636, "bond_order": 0.71, "charge": -1.03, "hydrogen_bonds_accepted": 0}, {"atoms": "Si2–F1", "group": "F", "length_ang": 1.639, "bond_order": 0.58, "charge": -0.58, "hydrogen_bonds_accepted": 1, "angle_from_the_leaving_atom": 119}, {"atoms": "Si2–F3", "group": "F", "length_ang": 1.632, "bond_order": 0.6, "charge": -0.59, "hydrogen_bonds_accepted": 0, "angle_from_the_leaving_atom": 122}, {"atoms": "Si2–F4", "group": "F", "length_ang": 1.668, "bond_order": 0.55, "charge": -0.63, "hydrogen_bonds_accepted": 0, "angle_from_the_leaving_atom": 94}, {"atoms": "Si2–O11", "group": "O(P)", "length_ang": 1.822, "bond_order": 0.46, "charge": -0.96, "hydrogen_bonds_accepted": 0, "angle_from_the_leaving_atom": 90}]}, {"point": "saddle 2", "what": "Between the two ends of its descents, Si2–O13 forms.", "unstable_mode_per_cm": "61i", "that_mode_mostly_changes": ["Si2–O13"], "free_energy_at_25_C_kJ_per_mol": {"ωB97M-V": 27.4, "PBE0-D3(BJ)": 28.9, "r²SCAN-D4": 21.3, "LC-ωPBE-D3(BJ)": 26.6, "CCSD(T)": 41.9, "ωB97M-V in C-PCM": 25.3}, "energy_without_thermal_terms_by_ωB97M-V_kJ_per_mol": -36.4, "centre": "Si2", "centre's_charge": 2.0, "centre's_neighbours": [{"atoms": "Si2–O5", "group": "O(Si), which leaves", "length_ang": 1.682, "bond_order": 0.64, "charge": -1.0, "hydrogen_bonds_accepted": 1}, {"atoms": "Si2–F1", "group": "F", "length_ang": 1.635, "bond_order": 0.6, "charge": -0.6, "hydrogen_bonds_accepted": 0, "angle_from_the_leaving_atom": 145}, {"atoms": "Si2–F3", "group": "F", "length_ang": 1.637, "bond_order": 0.58, "charge": -0.58, "hydrogen_bonds_accepted": 1, "angle_from_the_leaving_atom": 108}, {"atoms": "Si2–F4", "group": "F", "length_ang": 1.679, "bond_order": 0.54, "charge": -0.61, "hydrogen_bonds_accepted": 0, "angle_from_the_leaving_atom": 90}, {"atoms": "Si2–O11", "group": "O(P)", "length_ang": 1.776, "bond_order": 0.51, "charge": -0.96, "hydrogen_bonds_accepted": 0, "angle_from_the_leaving_atom": 90}, {"atoms": "Si2–O13", "group": "OH₂", "length_ang": 2.912, "bond_order": 0.06, "charge": -0.72, "hydrogen_bonds_accepted": 1, "angle_from_the_leaving_atom": 75}]}, {"point": "intermediate 2", "what": "an adduct", "molecules": "Si₂H₈PO₆F₃ + 2 H₂O", "free_energy_at_25_C_kJ_per_mol": {"ωB97M-V": 12.9, "PBE0-D3(BJ)": 19.2, "r²SCAN-D4": 9.3, "LC-ωPBE-D3(BJ)": 12.0, "CCSD(T)": 30.5, "ωB97M-V in C-PCM": 14.1}, "energy_without_thermal_terms_by_ωB97M-V_kJ_per_mol": -63.5, "centre": "Si2", "centre's_charge": 1.95, "centre's_neighbours": [{"atoms": "Si2–O5", "group": "O(Si), which leaves", "length_ang": 1.741, "bond_order": 0.55, "charge": -1.0, "hydrogen_bonds_accepted": 1}, {"atoms": "Si2–F1", "group": "F", "length_ang": 1.674, "bond_order": 0.54, "charge": -0.63, "hydrogen_bonds_accepted": 0, "angle_from_the_leaving_atom": 173}, {"atoms": "Si2–F3", "group": "F", "length_ang": 1.689, "bond_order": 0.52, "charge": -0.6, "hydrogen_bonds_accepted": 1, "angle_from_the_leaving_atom": 94}, {"atoms": "Si2–F4", "group": "F", "length_ang": 1.678, "bond_order": 0.53, "charge": -0.62, "hydrogen_bonds_accepted": 0, "angle_from_the_leaving_atom": 91}, {"atoms": "Si2–O11", "group": "O(P)", "length_ang": 1.805, "bond_order": 0.47, "charge": -0.96, "hydrogen_bonds_accepted": 0, "angle_from_the_leaving_atom": 90}, {"atoms": "Si2–O13", "group": "OH₂", "length_ang": 1.928, "bond_order": 0.37, "charge": -0.68, "hydrogen_bonds_accepted": 0, "angle_from_the_leaving_atom": 87}]}, {"point": "saddle 3", "what": "Between the two ends of its descents, H19 moves from O9 to O5.", "unstable_mode_per_cm": "561i", "that_mode_mostly_changes": ["O9–H19", "O5–H19"], "free_energy_at_25_C_kJ_per_mol": {"ωB97M-V": 15.1, "PBE0-D3(BJ)": 17.8, "r²SCAN-D4": 7.4, "LC-ωPBE-D3(BJ)": 11.5, "CCSD(T)": 32.6, "ωB97M-V in C-PCM": 17.5}, "energy_without_thermal_terms_by_ωB97M-V_kJ_per_mol": -53.4, "note": "By ωB97M-V, with the thermal terms, it lies under a neighbouring minimum, and so is no barrier from that side.", "centre": "Si2", "centre's_charge": 1.96, "centre's_neighbours": [{"atoms": "Si2–O5", "group": "OH(Si), which leaves", "length_ang": 1.811, "bond_order": 0.47, "charge": -0.9, "hydrogen_bonds_accepted": 0}, {"atoms": "Si2–F1", "group": "F", "length_ang": 1.665, "bond_order": 0.55, "charge": -0.63, "hydrogen_bonds_accepted": 0, "angle_from_the_leaving_atom": 175}, {"atoms": "Si2–F3", "group": "F", "length_ang": 1.684, "bond_order": 0.52, "charge": -0.6, "hydrogen_bonds_accepted": 1, "angle_from_the_leaving_atom": 91}, {"atoms": "Si2–F4", "group": "F", "length_ang": 1.674, "bond_order": 0.53, "charge": -0.62, "hydrogen_bonds_accepted": 0, "angle_from_the_leaving_atom": 88}, {"atoms": "Si2–O11", "group": "O(P)", "length_ang": 1.767, "bond_order": 0.52, "charge": -0.98, "hydrogen_bonds_accepted": 0, "angle_from_the_leaving_atom": 89}, {"atoms": "Si2–O13", "group": "OH₂", "length_ang": 1.905, "bond_order": 0.39, "charge": -0.68, "hydrogen_bonds_accepted": 0, "angle_from_the_leaving_atom": 86}], "other_changing_bonds": [{"atoms": "O5–H19", "length_ang": 1.17, "bond_order": 0.44}, {"atoms": "O9–H19", "length_ang": 1.245, "bond_order": 0.38}]}, {"point": "intermediate 3", "what": "an adduct", "molecules": "Si₂H₈PO₆F₃ + 2 H₂O", "free_energy_at_25_C_kJ_per_mol": {"ωB97M-V": 20.7, "PBE0-D3(BJ)": 25.6, "r²SCAN-D4": 17.1, "LC-ωPBE-D3(BJ)": 18.2, "CCSD(T)": 36.9, "ωB97M-V in C-PCM": 24.5}, "energy_without_thermal_terms_by_ωB97M-V_kJ_per_mol": -56.0, "centre": "Si2", "centre's_charge": 1.96, "centre's_neighbours": [{"atoms": "Si2–O5", "group": "OH(Si), which leaves", "length_ang": 1.867, "bond_order": 0.42, "charge": -0.85, "hydrogen_bonds_accepted": 0}, {"atoms": "Si2–F1", "group": "F", "length_ang": 1.657, "bond_order": 0.55, "charge": -0.63, "hydrogen_bonds_accepted": 0, "angle_from_the_leaving_atom": 177}, {"atoms": "Si2–F3", "group": "F", "length_ang": 1.682, "bond_order": 0.53, "charge": -0.6, "hydrogen_bonds_accepted": 1, "angle_from_the_leaving_atom": 89}, {"atoms": "Si2–F4", "group": "F", "length_ang": 1.673, "bond_order": 0.53, "charge": -0.61, "hydrogen_bonds_accepted": 0, "angle_from_the_leaving_atom": 86}, {"atoms": "Si2–O11", "group": "O(P)", "length_ang": 1.743, "bond_order": 0.54, "charge": -0.98, "hydrogen_bonds_accepted": 0, "angle_from_the_leaving_atom": 89}, {"atoms": "Si2–O13", "group": "OH₂", "length_ang": 1.886, "bond_order": 0.4, "charge": -0.68, "hydrogen_bonds_accepted": 0, "angle_from_the_leaving_atom": 88}]}, {"point": "saddle 4", "what": "Between the two ends of its descents, Si2–O5 breaks and H23 moves from O13 to O12.", "unstable_mode_per_cm": "65i", "that_mode_mostly_changes": ["Si2–O5"], "free_energy_at_25_C_kJ_per_mol": {"ωB97M-V": 49.6, "PBE0-D3(BJ)": 52.0, "r²SCAN-D4": 42.1, "LC-ωPBE-D3(BJ)": 48.5, "CCSD(T)": 67.0, "ωB97M-V in C-PCM": 56.8}, "energy_without_thermal_terms_by_ωB97M-V_kJ_per_mol": -18.7, "centre": "Si2", "centre's_charge": 2.01, "centre's_neighbours": [{"atoms": "Si2–O5", "group": "OH(Si), which leaves", "length_ang": 2.944, "bond_order": 0.05, "charge": -0.91, "hydrogen_bonds_accepted": 0}, {"atoms": "Si2–F1", "group": "F", "length_ang": 1.681, "bond_order": 0.54, "charge": -0.63, "hydrogen_bonds_accepted": 0, "angle_from_the_leaving_atom": 85}, {"atoms": "Si2–F3", "group": "F", "length_ang": 1.625, "bond_order": 0.59, "charge": -0.6, "hydrogen_bonds_accepted": 0, "angle_from_the_leaving_atom": 177}, {"atoms": "Si2–F4", "group": "F", "length_ang": 1.64, "bond_order": 0.59, "charge": -0.6, "hydrogen_bonds_accepted": 0, "angle_from_the_leaving_atom": 71}, {"atoms": "Si2–O11", "group": "O(P)", "length_ang": 1.759, "bond_order": 0.52, "charge": -0.97, "hydrogen_bonds_accepted": 0, "angle_from_the_leaving_atom": 86}, {"atoms": "Si2–O13", "group": "OH", "length_ang": 1.696, "bond_order": 0.64, "charge": -0.84, "hydrogen_bonds_accepted": 1, "angle_from_the_leaving_atom": 74}], "other_changing_bonds": [{"atoms": "O12–H23", "length_ang": 1.042, "bond_order": 0.62}, {"atoms": "O13–H23", "length_ang": 1.485, "bond_order": 0.2}]}, {"point": "the products' complex", "molecules": "SiH₄PO₅F₃ + SiH₄O + 2 H₂O", "free_energy_at_25_C_kJ_per_mol": {"ωB97M-V": 25.7, "PBE0-D3(BJ)": 23.5, "r²SCAN-D4": 18.1, "LC-ωPBE-D3(BJ)": 23.3, "CCSD(T)": 40.1, "ωB97M-V in C-PCM": 23.4}, "energy_without_thermal_terms_by_ωB97M-V_kJ_per_mol": -41.4, "centre": "Si2", "centre's_charge": 2.02, "centre's_neighbours": [{"atoms": "Si2–O5", "group": "OH(Si), which leaves", "length_ang": 3.918, "bond_order": 0, "charge": -0.87, "hydrogen_bonds_accepted": 1}, {"atoms": "Si2–F1", "group": "F", "length_ang": 1.678, "bond_order": 0.54, "charge": -0.64, "hydrogen_bonds_accepted": 0}, {"atoms": "Si2–F3", "group": "F", "length_ang": 1.629, "bond_order": 0.6, "charge": -0.59, "hydrogen_bonds_accepted": 0}, {"atoms": "Si2–F4", "group": "F", "length_ang": 1.626, "bond_order": 0.6, "charge": -0.6, "hydrogen_bonds_accepted": 0}, {"atoms": "Si2–O11", "group": "O(P)", "length_ang": 1.801, "bond_order": 0.47, "charge": -0.96, "hydrogen_bonds_accepted": 0}, {"atoms": "Si2–O12", "group": "OH", "length_ang": 1.66, "bond_order": 0.7, "charge": -0.88, "hydrogen_bonds_accepted": 1}]}], "barrier": {"at_25_C_kJ_per_mol": {"ωB97M-V": 49.6, "PBE0-D3(BJ)": 52.0, "r²SCAN-D4": 42.1, "LC-ωPBE-D3(BJ)": 48.5, "CCSD(T)": 67.0, "ωB97M-V in C-PCM": 56.8}, "range_over_the_methods_kJ_per_mol": 24.9, "that_range_as_percent_of_ωB97M-V's_barrier": 50, "by_ωB97M-V_it_runs": "from the separate reactants to saddle 4", "its_parts_by_ωB97M-V_kJ_per_mol": {"energy_in_a_vacuum": -38.7, "the_continuum": 19.9, "zero_point_energy": 7.0, "thermal_enthalpy": -4.8, "minus_T_times_entropy": 66.1}, "the_same_rise_by_the_structures'_B3LYP-D4_kJ_per_mol": 52.4}, "rates": [{"celsius": 25, "barrier_by_ωB97M-V_kJ_per_mol": 49.6, "log10_of_the_rate_per_second_with_1_mol_per_L_of_etchant": {"ωB97M-V": 4.1, "PBE0-D3(BJ)": 3.7, "r²SCAN-D4": 5.4, "LC-ωPBE-D3(BJ)": 4.3, "CCSD(T)": 1.1, "ωB97M-V in C-PCM": 2.8}, "log10_of_the_dilute_rate_constant_from_the_separate_reactants_by_ωB97M-V_L_per_mol_s": 4.1}, {"celsius": 80, "barrier_by_ωB97M-V_kJ_per_mol": 61.6, "log10_of_the_rate_per_second_with_1_mol_per_L_of_etchant": {"ωB97M-V": 3.8, "PBE0-D3(BJ)": 3.4, "r²SCAN-D4": 4.9, "LC-ωPBE-D3(BJ)": 3.9, "CCSD(T)": 1.2, "ωB97M-V in C-PCM": 2.7}}, {"celsius": 160, "barrier_by_ωB97M-V_kJ_per_mol": 79.0, "log10_of_the_rate_per_second_with_1_mol_per_L_of_etchant": {"ωB97M-V": 3.4, "PBE0-D3(BJ)": 3.1, "r²SCAN-D4": 4.3, "LC-ωPBE-D3(BJ)": 3.6, "CCSD(T)": 1.3, "ωB97M-V in C-PCM": 2.6}}], "another_path": {"mechanism": "associative: the centre takes a new group, and the bond breaks afterwards", "points": ["the reactants' complex", "saddle 1", "intermediate 1", {"point": "saddle 5", "what": "Between the two ends of its descents, H21 moves from O12 to O5.", "unstable_mode_per_cm": "410i", "that_mode_mostly_changes": ["O12–H21", "O5–H21"], "free_energy_at_25_C_kJ_per_mol": {"ωB97M-V": 35.7, "PBE0-D3(BJ)": 32.4, "r²SCAN-D4": 26.6, "LC-ωPBE-D3(BJ)": 30.6, "CCSD(T)": 50.0, "ωB97M-V in C-PCM": 42.4}, "energy_without_thermal_terms_by_ωB97M-V_kJ_per_mol": -27.0, "note": "By ωB97M-V, with the thermal terms, it lies under a neighbouring minimum, and so is no barrier from that side.", "centre": "Si2", "centre's_charge": 2.04, "centre's_neighbours": [{"atoms": "Si2–O5", "group": "OH(Si), which leaves", "length_ang": 1.827, "bond_order": 0.46, "charge": -0.89, "hydrogen_bonds_accepted": 0}, {"atoms": "Si2–F1", "group": "F", "length_ang": 1.631, "bond_order": 0.6, "charge": -0.58, "hydrogen_bonds_accepted": 0, "angle_from_the_leaving_atom": 86}, {"atoms": "Si2–F3", "group": "F", "length_ang": 1.621, "bond_order": 0.61, "charge": -0.59, "hydrogen_bonds_accepted": 0, "angle_from_the_leaving_atom": 88}, {"atoms": "Si2–F4", "group": "F", "length_ang": 1.66, "bond_order": 0.56, "charge": -0.62, "hydrogen_bonds_accepted": 0, "angle_from_the_leaving_atom": 176}, {"atoms": "Si2–O11", "group": "O(P)", "length_ang": 1.66, "bond_order": 0.65, "charge": -0.98, "hydrogen_bonds_accepted": 0, "angle_from_the_leaving_atom": 92}], "other_changing_bonds": [{"atoms": "O5–H21", "length_ang": 1.158, "bond_order": 0.46}, {"atoms": "O12–H21", "length_ang": 1.271, "bond_order": 0.36}], "other_imaginary_modes_counted_as_real_per_cm": ["8i"]}, {"point": "intermediate 4", "what": "an adduct", "molecules": "Si₂H₆PO₅F₃ + 3 H₂O", "free_energy_at_25_C_kJ_per_mol": {"ωB97M-V": 36.2, "PBE0-D3(BJ)": 34.1, "r²SCAN-D4": 29.5, "LC-ωPBE-D3(BJ)": 32.0, "CCSD(T)": 49.2, "ωB97M-V in C-PCM": 42.2}, "energy_without_thermal_terms_by_ωB97M-V_kJ_per_mol": -29.4, "centre": "Si2", "centre's_charge": 2.04, "centre's_neighbours": [{"atoms": "Si2–O5", "group": "OH(Si), which leaves", "length_ang": 1.853, "bond_order": 0.44, "charge": -0.86, "hydrogen_bonds_accepted": 0}, {"atoms": "Si2–F1", "group": "F", "length_ang": 1.628, "bond_order": 0.6, "charge": -0.58, "hydrogen_bonds_accepted": 0, "angle_from_the_leaving_atom": 85}, {"atoms": "Si2–F3", "group": "F", "length_ang": 1.654, "bond_order": 0.57, "charge": -0.62, "hydrogen_bonds_accepted": 0, "angle_from_the_leaving_atom": 175}, {"atoms": "Si2–F4", "group": "F", "length_ang": 1.618, "bond_order": 0.62, "charge": -0.59, "hydrogen_bonds_accepted": 0, "angle_from_the_leaving_atom": 87}, {"atoms": "Si2–O11", "group": "O(P)", "length_ang": 1.652, "bond_order": 0.66, "charge": -0.98, "hydrogen_bonds_accepted": 0, "angle_from_the_leaving_atom": 92}]}, {"point": "held point 1", "what": "No lower saddle was found for this part, in which Si2–O5 breaks. In its place this is the structure relaxed with Si2–O5 held apart, from which DFT falls to the bonded side when it's let go.", "force_left_on_that_bond_eV_per_ang": 0.05, "free_energy_at_25_C_kJ_per_mol": {"ωB97M-V": 51.3, "PBE0-D3(BJ)": 48.0, "r²SCAN-D4": 45.4, "LC-ωPBE-D3(BJ)": 50.6, "CCSD(T)": 58.6, "ωB97M-V in C-PCM": 58.3}, "energy_without_thermal_terms_by_ωB97M-V_kJ_per_mol": -9.0, "centre": "Si2", "centre's_charge": 2.15, "centre's_neighbours": [{"atoms": "Si2–O5", "group": "OH(Si), which leaves", "length_ang": 3.368, "bond_order": 0, "charge": -0.94, "hydrogen_bonds_accepted": 0}, {"atoms": "Si2–F1", "group": "F", "length_ang": 1.576, "bond_order": 0.68, "charge": -0.56, "hydrogen_bonds_accepted": 0, "angle_from_the_leaving_atom": 73}, {"atoms": "Si2–F3", "group": "F", "length_ang": 1.578, "bond_order": 0.68, "charge": -0.56, "hydrogen_bonds_accepted": 0, "angle_from_the_leaving_atom": 73}, {"atoms": "Si2–F4", "group": "F", "length_ang": 1.582, "bond_order": 0.67, "charge": -0.56, "hydrogen_bonds_accepted": 0, "angle_from_the_leaving_atom": 179}, {"atoms": "Si2–O11", "group": "O(P)", "length_ang": 1.592, "bond_order": 0.75, "charge": -0.98, "hydrogen_bonds_accepted": 0, "angle_from_the_leaving_atom": 69}]}, "the products' complex"], "barrier_at_25_C_kJ_per_mol": {"ωB97M-V": 51.3, "PBE0-D3(BJ)": 48.0, "r²SCAN-D4": 45.4, "LC-ωPBE-D3(BJ)": 50.6, "CCSD(T)": 58.6, "ωB97M-V in C-PCM": 58.3}}, "other_minima": [{"point": "intermediate 5", "what": "an adduct", "molecules": "Si₂H₇PO₆F₃⁻ + H₃O⁺ + H₂O", "free_energy_at_25_C_kJ_per_mol": {"ωB97M-V": 41.7, "PBE0-D3(BJ)": 47.6, "r²SCAN-D4": 37.2, "LC-ωPBE-D3(BJ)": 40.2, "CCSD(T)": 61.8, "ωB97M-V in C-PCM": 48.2}, "energy_without_thermal_terms_by_ωB97M-V_kJ_per_mol": -37.9, "centre": "Si2", "centre's_charge": 1.95, "centre's_neighbours": [{"atoms": "Si2–O5", "group": "OH(Si), which leaves", "length_ang": 1.912, "bond_order": 0.38, "charge": -0.82, "hydrogen_bonds_accepted": 0}, {"atoms": "Si2–F1", "group": "F", "length_ang": 1.685, "bond_order": 0.52, "charge": -0.62, "hydrogen_bonds_accepted": 0, "angle_from_the_leaving_atom": 85}, {"atoms": "Si2–F3", "group": "F", "length_ang": 1.702, "bond_order": 0.51, "charge": -0.6, "hydrogen_bonds_accepted": 1, "angle_from_the_leaving_atom": 176}, {"atoms": "Si2–F4", "group": "F", "length_ang": 1.678, "bond_order": 0.53, "charge": -0.63, "hydrogen_bonds_accepted": 0, "angle_from_the_leaving_atom": 89}, {"atoms": "Si2–O11", "group": "O(P)", "length_ang": 1.784, "bond_order": 0.49, "charge": -0.98, "hydrogen_bonds_accepted": 0, "angle_from_the_leaving_atom": 86}, {"atoms": "Si2–O12", "group": "OH", "length_ang": 1.744, "bond_order": 0.56, "charge": -0.84, "hydrogen_bonds_accepted": 1, "angle_from_the_leaving_atom": 90}]}], "ways_into_side_wells": [{"from": "intermediate 3", "to": "intermediate 5", "point": "saddle 6", "what": "Between the two ends of its descents, H22 moves from O12 to O13.", "unstable_mode_per_cm": "444i", "that_mode_mostly_changes": ["O13–H22", "O12–H22"], "free_energy_at_25_C_kJ_per_mol": {"ωB97M-V": 35.3, "PBE0-D3(BJ)": 40.1, "r²SCAN-D4": 29.1, "LC-ωPBE-D3(BJ)": 32.6, "CCSD(T)": 55.2, "ωB97M-V in C-PCM": 40.5}, "energy_without_thermal_terms_by_ωB97M-V_kJ_per_mol": -37.7, "note": "By ωB97M-V, with the thermal terms, it lies under a neighbouring minimum, and so is no barrier from that side.", "centre": "Si2", "centre's_charge": 1.95, "centre's_neighbours": [{"atoms": "Si2–O5", "group": "OH(Si), which leaves", "length_ang": 1.894, "bond_order": 0.39, "charge": -0.82, "hydrogen_bonds_accepted": 0}, {"atoms": "Si2–F1", "group": "F", "length_ang": 1.679, "bond_order": 0.52, "charge": -0.61, "hydrogen_bonds_accepted": 0, "angle_from_the_leaving_atom": 86}, {"atoms": "Si2–F3", "group": "F", "length_ang": 1.696, "bond_order": 0.51, "charge": -0.6, "hydrogen_bonds_accepted": 1, "angle_from_the_leaving_atom": 177}, {"atoms": "Si2–F4", "group": "F", "length_ang": 1.673, "bond_order": 0.54, "charge": -0.63, "hydrogen_bonds_accepted": 0, "angle_from_the_leaving_atom": 89}, {"atoms": "Si2–O11", "group": "O(P)", "length_ang": 1.77, "bond_order": 0.51, "charge": -0.98, "hydrogen_bonds_accepted": 0, "angle_from_the_leaving_atom": 86}, {"atoms": "Si2–O12", "group": "OH₂", "length_ang": 1.776, "bond_order": 0.51, "charge": -0.78, "hydrogen_bonds_accepted": 0, "angle_from_the_leaving_atom": 89}], "other_changing_bonds": [{"atoms": "O12–H22", "length_ang": 1.205, "bond_order": 0.42}, {"atoms": "O13–H22", "length_ang": 1.207, "bond_order": 0.42}]}], "net_reaction": {"about": "That bond's reaction with the neutral reagent, between separate molecules in the continuum with no explicit water, each at 1 mol/L but for water, which is pure. Against eight measured equilibria, ωB97M-V's net reactions are 28 kJ/mol (109%) too favourable for the four in which HF replaces a borate's OH, and 6 (47%) off on average for the rest.", "smiles": "F[Si](F)(F)O[SiH3] + O=P(O)(O)O >> O=P(O)(O)O[Si](F)(F)F + O[SiH3]", "free_energy_at_25_C_kJ_per_mol": {"ωB97M-V": 25.9, "PBE0-D3(BJ)": 25.7, "r²SCAN-D4": 24.9, "LC-ωPBE-D3(BJ)": 26.6, "CCSD(T)": 26.6, "ωB97M-V in C-PCM": 27.4}, "energy_without_thermal_terms_by_ωB97M-V_kJ_per_mol": 24.5}, "other_saddles_or_held_points": {"about": "These are the structures' own B3LYP-D4 energies, with no thermal terms, above the reactants' complex. None is on the paths above.", "list": [{"between": ["the products' complex", "intermediate 5"], "is_a_saddle": true, "energy_kJ_per_mol": 15.2, "changing_bonds_ang": ["Si–O 2.18"]}]}, "starts_in_the_search": 8987, "series": ["Si–OSiH₃, with OH or F on the centre, in which what changes is the number of F groups on the centre", "Si–OSiH₃, with F or OSiH₃ on the centre, in which what changes is the number of OSiH₃ groups on the centre", "SiF₃ bound to another Si through O, in which what changes is the group that leaves", "Si–OSiH₃, with F or CH₃ on the centre, in which what changes is the number of CH₃ groups on the centre", "SiF₃ bound to SiH₃ through a bridge, in which what changes is the bridge", "SiF₃–OSiH₃ with each etchant"], "structures_ang": {"the separate cluster": ["F -0.840 -1.371 2.127", "Si -1.008 -0.107 1.184", "F -0.867 1.173 2.108", "F -2.503 -0.129 0.655", "O 0.038 -0.112 0.014", "Si 1.081 0.096 -1.262", "H 1.416 1.532 -1.351", "H 0.395 -0.367 -2.486", "H 2.287 -0.714 -0.989"], "the reactants' complex": ["F 2.547 -0.816 0.114", "Si 1.838 -2.119 -0.453", "F 0.972 -2.819 0.678", "F 3.069 -3.131 -0.617", "O 1.183 -2.009 -1.892", "Si 0.011 -1.309 -2.849", "O -2.395 0.589 0.441", "P -1.327 -0.512 0.757", "O -1.003 -0.515 2.283", "O -2.116 -1.875 0.633", "O -0.121 -0.401 -0.113", "O 1.118 1.994 0.338", "O 0.881 1.107 2.922", "O -1.423 2.938 0.023", "H -1.337 -1.688 -2.380", "H 0.239 -1.882 -4.196", "H 0.190 0.155 -2.900", "H -2.029 1.528 0.246", "H -0.257 0.134 2.571", "H -2.429 -2.087 -0.265", "H 0.843 1.100 0.027", "H 1.934 2.217 -0.134", "H 1.082 1.553 2.063", "H 0.575 1.811 3.516", "H -1.596 3.268 -0.873", "H -0.450 2.768 0.061"], "saddle 1": ["F 2.431 -1.094 0.315", "Si 1.517 -2.134 -0.482", "F 0.583 -3.035 0.458", "F 2.655 -3.250 -0.785", "O 1.042 -1.783 -1.970", "Si -0.028 -0.839 -2.831", "O -2.305 0.504 0.422", "P -1.286 -0.572 0.877", "O -0.977 -0.436 2.400", "O -2.145 -1.889 0.753", "O -0.036 -0.569 0.044", "O 1.157 1.929 0.299", "O 0.845 1.279 2.953", "O -1.348 2.660 -0.502", "H 0.263 0.595 -2.625", "H -1.421 -1.161 -2.463", "H 0.205 -1.195 -4.249", "H -1.922 1.384 0.018", "H -0.252 0.253 2.652", "H -1.686 -2.705 1.021", "H 0.935 0.998 0.074", "H 1.997 2.124 -0.142", "H 1.069 1.652 2.065", "H 0.501 2.024 3.470", "H -0.384 2.564 -0.303", "H -1.411 2.692 -1.469"], "intermediate 1": ["F 2.222 -0.535 0.056", "Si 1.298 -1.766 -0.506", "F 0.721 -2.871 0.547", "F 2.662 -2.694 -0.754", "O 0.873 -1.777 -2.086", "Si -0.321 -1.092 -3.008", "O -2.159 0.594 0.511", "P -1.310 -0.638 0.859", "O -0.836 -0.652 2.327", "O -2.318 -1.834 0.717", "O -0.151 -0.730 -0.121", "O 1.401 2.095 0.584", "O 0.688 1.196 3.058", "O -0.987 2.447 -0.647", "H -0.270 0.387 -2.925", "H -1.656 -1.573 -2.587", "H -0.061 -1.516 -4.403", "H -1.672 1.392 -0.010", "H -0.196 0.126 2.645", "H -2.023 -2.694 1.065", "H 1.774 1.247 0.275", "H 2.110 2.749 0.483", "H 0.975 1.642 2.221", "H 0.199 1.866 3.562", "H -0.069 2.397 -0.271", "H -0.893 2.234 -1.590"], "saddle 2": ["F -0.149 -0.106 -2.610", "Si -0.921 -0.314 -1.183", "F -1.502 -1.844 -1.182", "F -2.297 0.358 -1.871", "O -1.307 0.401 0.289", "Si -2.620 1.335 0.731", "O 1.659 -2.473 1.094", "P 1.425 -0.981 0.771", "O 0.592 -0.302 1.911", "O 2.826 -0.359 0.707", "O 0.656 -0.811 -0.535", "O -0.368 -3.892 0.507", "O 0.419 2.271 -1.234", "O 2.825 2.027 0.004", "H -3.885 0.589 0.550", "H -2.647 2.600 -0.034", "H -2.413 1.626 2.168", "H 0.857 -3.096 0.880", "H -0.247 0.078 1.510", "H 2.852 0.674 0.436", "H -0.140 -4.702 0.022", "H -0.855 -3.337 -0.132", "H 0.543 2.412 -2.186", "H -0.094 3.040 -0.939", "H 2.842 2.631 0.764", "H 1.946 2.173 -0.439"], "intermediate 2": ["F -0.278 -0.524 -2.683", "Si -0.833 -0.067 -1.171", "F -1.585 -1.555 -0.906", "F -2.197 0.627 -1.859", "O -1.258 0.561 0.396", "Si -2.516 1.547 0.827", "O 1.670 -2.494 1.023", "P 1.361 -0.993 0.846", "O 0.403 -0.499 1.973", "O 2.744 -0.295 0.978", "O 0.722 -0.692 -0.499", "O -0.310 -3.811 0.115", "O 0.086 1.602 -1.470", "O 2.196 2.146 0.153", "H -3.827 0.900 0.585", "H -2.462 2.843 0.111", "H -2.359 1.789 2.282", "H 0.900 -3.106 0.681", "H -0.378 -0.009 1.525", "H 2.683 0.682 0.728", "H -0.059 -4.426 -0.592", "H -0.833 -3.106 -0.325", "H 0.847 1.819 -0.860", "H 0.420 1.706 -2.377", "H 2.895 2.592 -0.354", "H 1.966 2.762 0.869"], "saddle 3": ["F 0.119 -0.391 -2.700", "Si -0.606 0.010 -1.255", "F -1.482 -1.426 -1.182", "F -1.835 0.837 -2.034", "O -1.304 0.569 0.319", "Si -2.655 1.540 0.568", "O 1.302 -2.524 1.289", "P 1.159 -0.994 1.074", "O 0.130 -0.357 1.999", "O 2.608 -0.468 1.325", "O 0.762 -0.688 -0.381", "O -0.770 -3.676 0.307", "O 0.358 1.654 -1.277", "O 2.645 1.882 0.103", "H -2.459 2.863 -0.059", "H -2.743 1.678 2.039", "H -3.866 0.877 0.044", "H 0.494 -3.058 0.936", "H -0.700 0.176 1.240", "H 2.742 0.456 0.951", "H -1.103 -2.975 -0.293", "H -0.551 -4.426 -0.269", "H 1.228 1.719 -0.784", "H 0.490 2.045 -2.157", "H 3.414 2.011 -0.479", "H 2.622 2.667 0.676"], "intermediate 3": ["F -0.098 -0.636 -2.744", "Si -0.632 -0.086 -1.275", "F -1.579 -1.447 -0.996", "F -1.892 0.778 -1.954", "O -1.210 0.624 0.352", "Si -2.570 1.594 0.653", "O 1.459 -2.555 1.170", "P 1.287 -1.020 0.965", "O 0.381 -0.360 1.971", "O 2.769 -0.510 1.031", "O 0.758 -0.759 -0.466", "O -0.713 -3.718 0.389", "O 0.409 1.470 -1.504", "O 2.508 1.967 0.051", "H -3.790 0.883 0.229", "H -2.410 2.879 -0.056", "H -2.554 1.792 2.117", "H 0.629 -3.090 0.899", "H -0.634 0.286 1.162", "H 2.834 0.445 0.740", "H -1.104 -3.012 -0.166", "H -0.555 -4.461 -0.214", "H -0.057 2.299 -1.706", "H 1.186 1.677 -0.902", "H 3.250 2.316 -0.470", "H 2.327 2.643 0.726"], "saddle 4": ["F -2.114 0.469 2.135", "Si -0.767 -0.470 1.775", "F -0.760 -1.267 3.191", "F 0.174 0.856 1.990", "O -0.659 1.072 -0.732", "Si -2.025 1.961 -0.997", "O 2.742 -0.009 0.544", "P 1.895 -1.293 0.287", "O 1.573 -1.521 -1.162", "O 2.897 -2.373 0.868", "O 0.640 -1.334 1.167", "O -0.812 -2.072 -1.599", "O -1.691 -1.339 0.650", "O 1.805 2.238 -0.395", "H -2.218 2.997 0.049", "H -3.156 1.006 -0.978", "H -1.975 2.638 -2.320", "H 2.389 0.861 0.172", "H 0.201 1.543 -0.636", "H 2.601 -3.295 0.778", "H 0.218 -1.844 -1.490", "H -1.175 -1.497 -2.296", "H -1.238 -1.779 -0.694", "H -2.627 -1.087 0.629", "H 2.254 2.577 -1.187", "H 1.828 2.963 0.251"], "the products' complex": ["F -2.835 -1.937 -1.590", "Si -1.475 -1.733 -0.628", "F -0.586 -1.322 -1.930", "F -1.462 -3.313 -0.245", "O 0.470 1.652 -0.945", "Si -0.352 1.976 -2.361", "O 2.046 -1.218 1.796", "P 1.485 -1.425 0.377", "O 1.999 -0.332 -0.592", "O 2.027 -2.802 -0.139", "O -0.024 -1.510 0.415", "O -2.226 -0.618 0.345", "O -0.838 1.494 1.338", "O 1.179 0.785 3.009", "H -0.393 3.440 -2.592", "H -1.736 1.456 -2.283", "H 0.406 1.316 -3.445", "H -0.029 1.708 -0.076", "H 1.394 0.492 -0.756", "H 2.990 -2.882 -0.266", "H -3.145 -0.423 0.104", "H -1.411 0.728 1.079", "H 1.820 1.513 3.018", "H -1.440 2.210 1.595", "H 0.420 1.101 2.449", "H 1.715 -0.356 2.321"], "saddle 5": ["F 1.976 1.340 -0.447", "Si 0.388 1.703 -0.522", "F -0.223 2.799 -1.549", "F 0.578 2.852 0.661", "O 0.295 0.487 -1.882", "Si 1.498 -0.557 -2.456", "O -1.980 -0.501 2.025", "P -1.463 -0.517 0.546", "O -2.587 -0.690 -0.405", "O -0.391 -1.641 0.379", "O -0.709 0.857 0.393", "O -1.948 0.295 -2.778", "O 1.643 -1.263 1.897", "O -0.025 0.035 3.710", "H 2.061 -1.348 -1.347", "H 2.548 0.233 -3.132", "H 0.796 -1.427 -3.424", "H -1.278 -0.296 2.720", "H -2.371 -0.142 -1.983", "H 0.456 -1.531 0.950", "H -0.744 0.405 -2.386", "H -2.011 -0.336 -3.515", "H 1.206 -0.748 2.614", "H 2.273 -0.651 1.485", "H 0.102 0.989 3.846", "H -0.091 -0.346 4.601"], "intermediate 4": ["F 2.255 0.543 -0.301", "Si 1.491 -0.870 -0.567", "F 2.489 -1.646 0.500", "F 1.880 -1.890 -1.762", "O 0.514 0.076 -1.827", "Si 0.560 1.736 -2.201", "O -1.532 0.639 0.555", "P -1.395 -0.923 0.540", "O -2.290 -1.524 -0.476", "O -1.679 -1.484 1.967", "O 0.132 -1.233 0.300", "O -1.245 -1.249 -2.940", "O -0.131 -0.442 3.733", "O 0.232 1.803 2.122", "H 1.870 2.050 -2.805", "H 0.327 2.525 -0.979", "H -0.535 1.917 -3.176", "H -0.889 1.138 1.151", "H -0.927 -2.090 -3.307", "H -1.065 -1.118 2.706", "H -0.206 -0.516 -2.378", "H -1.765 -1.479 -2.124", "H 0.135 0.384 3.267", "H 0.689 -0.947 3.852", "H 1.077 1.929 1.658", "H 0.009 2.672 2.494"], "held point 1": ["F 1.588 2.284 -0.184", "Si 0.031 2.176 0.036", "F -0.699 2.943 -1.134", "F -0.308 2.942 1.378", "O 0.723 0.544 -2.828", "Si 1.676 -0.727 -2.386", "O -1.876 -0.140 1.996", "P -1.493 -0.466 0.518", "O -2.661 -0.440 -0.381", "O -0.683 -1.786 0.442", "O -0.410 0.649 0.126", "O -1.939 0.276 -2.961", "O 1.456 -1.709 1.801", "O 0.232 0.110 3.524", "H 2.141 -0.594 -0.983", "H 2.868 -0.738 -3.269", "H 0.942 -2.011 -2.527", "H -1.102 -0.051 2.645", "H -2.269 -0.011 -2.079", "H 0.211 -1.798 0.974", "H -0.265 0.418 -2.870", "H -2.205 -0.427 -3.573", "H 1.203 -1.038 2.477", "H 2.148 -1.289 1.264", "H 0.547 1.030 3.537", "H 0.142 -0.146 4.456"], "intermediate 5": ["F -1.428 -1.808 1.108", "Si -0.166 -0.714 1.332", "F 0.855 -1.937 1.931", "F -0.748 -0.334 2.859", "O -1.377 0.562 0.581", "Si -3.055 0.324 0.401", "O 2.464 -0.496 -1.706", "P 1.580 -1.543 -1.118", "O 2.366 -2.527 -0.157", "O 1.052 -2.432 -2.318", "O 0.372 -1.010 -0.344", "O 1.047 0.533 1.460", "O 2.003 1.730 -0.477", "O -0.480 2.390 -1.114", "H -3.329 -0.677 -0.647", "H -3.604 -0.070 1.709", "H -3.565 1.649 -0.014", "H -0.982 1.271 -0.014", "H 1.980 -2.532 0.752", "H 0.486 -3.182 -2.061", "H 1.031 1.015 2.299", "H 1.638 1.263 0.414", "H 1.165 2.106 -0.873", "H 2.261 0.932 -1.056", "H -0.784 2.190 -2.016", "H -0.781 3.297 -0.932"], "saddle 6": ["F -1.389 -1.820 1.117", "Si -0.159 -0.694 1.311", "F 0.904 -1.860 1.934", "F -0.720 -0.284 2.833", "O -1.374 0.547 0.557", "Si -3.051 0.289 0.383", "O 2.505 -0.564 -1.716", "P 1.579 -1.569 -1.132", "O 2.311 -2.606 -0.182", "O 0.993 -2.426 -2.329", "O 0.401 -0.979 -0.344", "O 1.049 0.601 1.437", "O 2.050 1.727 -0.444", "O -0.499 2.395 -1.077", "H -3.311 -0.727 -0.655", "H -3.594 -0.100 1.695", "H -3.573 1.605 -0.045", "H -0.990 1.275 -0.036", "H 1.964 -2.565 0.740", "H 0.405 -3.158 -2.070", "H 0.992 1.151 2.233", "H 1.577 1.186 0.525", "H 1.240 2.114 -0.859", "H 2.312 0.954 -1.025", "H -0.808 2.217 -1.981", "H -0.817 3.290 -0.868"]}, "run_times": ["search by a learned potential (OrbMol-v2) plus a model of solvation (26 atoms): 752 s on 32 vCPUs (AMD EPYC).", "convergence of saddles, with the descents to their ends, by B3LYP-D4 in C-PCM water, in PySCF, 8 runs (26 atoms): 359 to 1,178 s each on 16 vCPUs (AMD EPYC, Intel Xeon).", "relaxation of the lowest candidates by B3LYP-D4 in C-PCM water, in PySCF, 10 runs (26 atoms): 69 to 597 s each on 16 vCPUs (AMD EPYC, Intel Xeon).", "vibrations by B3LYP-D4 in C-PCM water, in PySCF, 16 runs (26 atoms): 468 to 855 s each on 32 vCPUs (AMD EPYC, Intel Xeon).", "def2-TZVPD single points in PySCF, in four functionals in SMD water, and in ωB97M-V also in C-PCM and a vacuum, 20 runs (26 atoms): 576 to 830 s each on 8 vCPUs (AMD EPYC, Intel Xeon).", "search by a learned potential (OrbMol-v2) plus a model of solvation, 4 runs (11 to 26 atoms): 78 to 1,194 s each on 16 vCPUs (AMD EPYC, Intel Xeon).", "relaxed scan of a bond by B3LYP-D4 in C-PCM water, in PySCF (26 atoms): 399 s on 16 vCPUs (AMD EPYC).", "search by a learned potential (OrbMol-v2) plus a model of solvation, 3 runs (6 to 9 atoms): 18 to 175 s each on 4 vCPUs (AMD EPYC).", "relaxation of the lowest candidates by B3LYP-D4 in C-PCM water, in PySCF, 6 runs (6 to 17 atoms): 17 to 437 s each on 4 vCPUs (AMD EPYC, Intel Xeon).", "vibrations by B3LYP-D4 in C-PCM water, in PySCF, 3 runs (6 to 9 atoms): 21 to 130 s each on 4 vCPUs (AMD EPYC).", "vibrations by B3LYP-D4 in C-PCM water, in PySCF, 3 runs (11 to 17 atoms): 85 to 213 s each on 16 vCPUs (AMD EPYC).", "def2-TZVPD single points in PySCF, in four functionals in SMD water, and in ωB97M-V also in C-PCM and a vacuum, 6 runs (6 to 17 atoms): 39 to 293 s each on 4 vCPUs (AMD EPYC, Intel Xeon)."]}